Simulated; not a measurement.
{"formula": "BaBiF6", "space_group": "P4_2/mcm", "property": "band gap", "method": {"name": "HSE06, without phonons or spin–orbit coupling, but for the values that name the coupling", "program": "dft", "known_error": "We have no test on such magnets, and in our tests on 44 magnetic insulators of 3d metals HSE06 missed the measured gap by 0.7 eV on average."}, "notes": ["Whether the gap is direct is judged in the zone of the magnetic cell, which is twice as large as the crystal's primitive cell and folds its bands.", "That is with the moments along c, and is only an estimate, since a magnet's band edges may be other states in the two methods.", "The remaining notes are on the crystal's structure and ground state.", "r²SCAN can choose the wrong magnetic order, or give one to a crystal that really has none."], "caution": "The crystal's structure or ground state is in some doubt; see the notes after the results.", "structure": {"cell": {"a": 5.584, "c": 9.257}, "sites": [["Ba", "2b", 0, 0, 0.25], ["Bi", "2c", 0.5, 0.5, 0], ["F", "4i", 0.2241, 0.2241, 0], ["F", "8o", 0.3021, 0.3021, 0.3449]], "relaxed_in": "r²SCAN", "starting_structure": "a calculated one from the Open Quantum Materials Database"}, "values": {"band_gap_eV": 1.53, "gap_type": "direct", "least_direct_gap_eV": 1.53, "band_gap_with_spin_orbit_eV": 1.53, "sizes_of_the_largest_moments_within_atomic_spheres_μB": {"Bi": 0.15, "F": 0.12}}, "ground_state": {"method": "r²SCAN", "program": "dft", "energy_above_hull_meV_per_atom": 104, "band_gap_eV": 0.63, "band_gap_with_spin_orbit_eV": 0.63, "magnetic_order": "antiferromagnetic"}, "notes_on_the_results": {"notes": ["Spin–orbit coupling doesn't change the gap in r²SCAN on this structure, and so is taken not to change HSE06's.", "The coupling changes the ground state's gap by at most a third, and on average narrows its direct gaps by under a third of the least one, so the bands are taken not to be inverted by it.", "The remaining notes are on the crystal's structure and ground state.", "Learned potentials relaxed some other structures of this formula and put them higher, and DFT didn't calculate them, so one may still be lower.", "Each spin is spread over several atoms or lies between them. The spin density's absolute value adds up to 1.06 μB per formula unit, and the moments within atomic spheres, without their signs, to 0.82. The state that counts as parallel spins has a net moment of 1.00 μB per formula unit.", "The ground state's band edges weren't searched for again with spin–orbit coupling, so its gap with that may be too wide.", "By the formula's charges, its Bi has a partly filled s shell, so in the real crystal those ions may split into two valences, and have no moments. In our tests the lowest forms of BaBiO₃, SrBiO₃ and BiO₂ had two Bi sites and no moments."]}, "run_times": {"this_property": ["HSE06 single point with band energies (32 atoms, 18 k-points, bands at 9 k-points, spin-polarised): 48 s on 32 vCPUs (Intel Xeon)."]}}